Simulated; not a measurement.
{"formula": "Au7Zn", "space_group": "Fm-3m", "property": "orbital make-up of the electronic states", "method": {"name": "r²SCAN, with Löwdin's projections of the states", "program": "our DFT code", "known_error": "In our tests on 61 crystals, our DFT code and VASP agreed within 0.05 eV on a centre and 1 point on a share nine times in ten, but another choice of orbitals often changes a share by 10 to 60% of itself, and typically moves a centre by 0.1 eV, or by 0.3 for an early metal's d and 0.7 for a metal's p."}, "notes": ["Our DFT code projects the states on free atoms' orbitals, made orthogonal by Löwdin's method, and our own script averages over energy, so counts and shares are approximate.", "A shell's centre is the mean energy of the middle 80% of its filled states, over all its element's atoms, and its marks are the means around their 10% and 90% points. Its count includes its share of the bonds, so a formally empty shell has one too.", "In our tests against measurement (in arXiv:1505.05245 and arXiv:2007.11150), r²SCAN put the d states of Zn and Cd 1.6 to 3.2 eV too high.", "Energies are from the Fermi level, and states are counted down to −12 eV, or −17 for Zn 3d. A shell may have gaps between its marks, so its centre is a mean and needn't be a level. Weight in a distant band can pull a mark far out, and the centre too.", "Densities of states are of both spins, and are converged to about 5%, except beside narrow peaks and in dips. Those at the Fermi level are averaged over about 0.1 eV, so beside a steep edge they take in its tail.", "These states are calculated without spin–orbit coupling, which would split Au 5d."], "caution": "Some of these results are doubtful; see the notes after them.", "structure": {"cell": {"a": 8.189}, "sites": [["Au", "4a", 0, 0, 0], ["Au", "24d", 0, 0.25, 0.25], ["Zn", "4b", 0.5, 0.5, 0.5]], "relaxed_in": "r²SCAN", "starting_structure": "a calculated one from the Alexandria database"}, "values": {"filled_shells": {"Au 5d": {"electrons_per_atom": 9.8, "centre_eV": -4.51, "lower_mark_eV": -6.6, "upper_mark_eV": -2.5}, "Zn 3d": {"electrons_per_atom": 10.0, "centre_eV": -7.73, "lower_mark_eV": -7.9, "upper_mark_eV": -6.9}}, "states_at_the_fermi_level_per_eV_per_atom": 0.3, "mean_states_per_eV_per_atom_in_ranges_from_the_fermi_level": {"−1.5 to 0 eV": 0.28, "−0.3 to 0 eV": 0.3, "0 to 0.3 eV": 0.32, "0 to 1.5 eV": 0.27}, "shares_at_the_fermi_level_percent": {"Au 5d": 29, "the rest": 71}, "states_at_the_fermi_level_per_eV_per_atom_of_its_element": {"Au 5d": 0.099, "Zn 3d": 0.003}}, "ground_state": {"method": "r²SCAN", "program": "our DFT code", "energy_above_hull_meV_per_atom": 20, "magnetic_order": "none"}, "notes_on_the_results": {"notes": ["Within 1.5 eV of the Fermi level the density of states, per eV and atom and averaged over about 0.1 eV, is highest (0.35) at −1.15 eV. Within 1.5 eV of the Fermi level it is lowest (0.19) at −0.70 eV.", "The rest of the states lies in shells that aren't named, such as most elements' outer s, or in no orbital, as between the atoms. At the Fermi level it is so large that the named shells are a poor description. Most metals' empty p shells aren't projected on, so their neighbours' counts and shares take in part of that weight."]}, "run_times": {"this_property": ["Our DFT code, r²SCAN single point with density of states (8 atoms, 8×8×8 k-mesh, 14×14×14 k-mesh for the density of states): 26 s on 4 vCPUs (AMD EPYC)."]}}